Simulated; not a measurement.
{"material": "amorphous In₀.₆Zn₀.₄O₁.₃ on GaN", "family": "amorphous insulators on GaN and silicon carbide", "design": {"channel": "GaN", "host": "In", "guest": "Zn", "share": 0.4, "nitrogen": 0}, "what": "one periodic stack of amorphous In₀.₆Zn₀.₄O₁.₃ and GaN(0001), with two interfaces", "formula": "Ga120In34Zn23H18N120O83", "method": "Quenched from the melt with the learned potential PET-MAD, and partly relaxed in r²SCAN with the channel's inner planes held. The barriers use this stack's line-up, HSE06 edges for the channel, and dielectric-dependent PBE0 edges for the vibrating glass. The channel is two mirrored halves, whose backs are capped with hydrogen and face each other across a gap.", "check_against_measurements": {"summary": "Barriers for holes were compared with 18 photoemission values from three groups, mostly of simple oxides on GaN. A change of insulator within one group's values was 0.63 eV off, against 1.03 eV for predicting no change, but among the metal oxides alone it was hardly better than predicting no change. Barriers for electrons failed the same check (1.6 eV off, no better than no change), and oxynitrides, the interface's own dipole and the other properties are unchecked.", "properties": {"barrier for holes": {"bar": "missed, with an error in a change of 0.63 eV, where 0.5 was allowed and predicting no change gives 1.03", "least_change_taken_as_resolved": "0.65 eV"}}, "failed": {"barrier for electrons": "an error in a change of 1.63 eV, against a bar of 0.50 and 1.60 for predicting no change"}}, "known_limit": "Against 12 measured cases on GaN and SiC, ten of this method's conduction edges were within about 0.8 eV, as often high as low. MgO's was about 3 eV too low, and that of an oxide of Al and Ti 1.5 eV too high. So a change in the barrier for electrons between insulators was no better than predicting none.", "caveats": ["By our own rule, a cell is partly crystallised if its cations' strongest Bragg peak is over half a perfect crystal's. Glassy ones have 0.15 to 0.4 of it, and some lie between.", "The hybrid's gaps of these glasses can miss those of real films by about 2 eV either way. Silica's is 9.9 eV against a measured 8.9 (Afanas'ev and Stesmans, 2000), and MgO's barriers on GaN are 2.3 eV for holes and 0.1 for electrons, against a measured 1.2 and 2.8 (Supardan and colleagues, 2019)."], "quench_ps": 13.8, "partly_crystallised": false, "strongest_bragg_peak_of_the_cations": 0.438, "barriers_ev": {"electrons": -1.635, "holes": 0.807}, "r2scan_gap_at_one_k_point_ev": 1.236, "largest_force_left_ev_angstrom": 0.097, "structure_from_learned_potential": {"lattice_angstrom": [[9.567, 5.524, 0.0], [-9.567, 5.524, 0.0], [0.0, 0.0, 47.295]], "sites_fractional": [["Ga", 0.0006, 0.5054, 0.5933], ["Ga", 0.169, 0.8386, 0.5949], ["Ga", 0.0018, 0.0062, 0.5929], ["Ga", 0.1703, 0.3403, 0.5934], ["Ga", 0.3344, 0.6733, 0.5951], ["Ga", 0.3356, 0.1738, 0.594], ["Ga", 0.5008, 0.5064, 0.5941], ["Ga", 0.6697, 0.8379, 0.593], ["Ga", 0.5033, 0.0089, 0.5924], ["Ga", 0.6704, 0.3409, 0.5936], ["Ga", 0.8354, 0.6736, 0.5922], ["Ga", 0.8382, 0.1744, 0.594], ["N", 0.1702, 0.6739, 0.5803], ["N", 0.3336, 0.005, 0.5803], ["N", 0.1694, 0.1728, 0.5798], ["N", 0.3359, 0.5085, 0.5801], ["N", 0.5013, 0.8385, 0.5805], ["N", 0.5016, 0.3396, 0.5801], ["N", 0.6675, 0.671, 0.5795], ["N", 0.8346, 0.005, 0.5795], ["N", 0.671, 0.1742, 0.5797], ["N", 0.8351, 0.5062, 0.5794], ["N", 0.0046, 0.8395, 0.5798], ["N", 0.003, 0.3395, 0.5797], ["Ga", 0.1675, 0.6679, 0.539], ["Ga", 0.3328, 0.0004, 0.5388], ["Ga", 0.1673, 0.1676, 0.5386], ["Ga", 0.3338, 0.5013, 0.5389], ["Ga", 0.4998, 0.8334, 0.5389], ["Ga", 0.5002, 0.3341, 0.5389], ["Ga", 0.6664, 0.6669, 0.5384], ["Ga", 0.8335, 0.0007, 0.5385], ["Ga", 0.6678, 0.168, 0.5386], ["Ga", 0.8336, 0.5005, 0.5384], ["Ga", 0.0011, 0.8342, 0.5386], ["Ga", 0.0004, 0.334, 0.5387], ["N", 0.0, 0.5, 0.5248], ["N", 0.1667, 0.8333, 0.5248], ["N", 0.0, 0.0, 0.5248], ["N", 0.1667, 0.3333, 0.5248], ["N", 0.3333, 0.6667, 0.5248], ["N", 0.3333, 0.1667, 0.5248], ["N", 0.5, 0.5, 0.5248], ["N", 0.6667, 0.8333, 0.5248], ["N", 0.5, 0.0, 0.5248], ["N", 0.6667, 0.3333, 0.5248], ["N", 0.8333, 0.6667, 0.5248], ["N", 0.8333, 0.1667, 0.5248], ["Ga", 0.0, 0.5, 0.4834], ["Ga", 0.1667, 0.8333, 0.4834], ["Ga", 0.0, 0.0, 0.4834], ["Ga", 0.1667, 0.3333, 0.4834], ["Ga", 0.3333, 0.6667, 0.4834], ["Ga", 0.3333, 0.1667, 0.4834], ["Ga", 0.5, 0.5, 0.4834], ["Ga", 0.6667, 0.8333, 0.4834], ["Ga", 0.5, 0.0, 0.4834], ["Ga", 0.6667, 0.3333, 0.4834], ["Ga", 0.8333, 0.6667, 0.4834], ["Ga", 0.8333, 0.1667, 0.4834], ["N", 0.1667, 0.6667, 0.4699], ["N", 0.3333, 1.0, 0.4699], ["N", 0.1667, 0.1667, 0.4699], ["N", 0.3333, 0.5, 0.4699], ["N", 0.5, 0.8333, 0.4699], ["N", 0.5, 0.3333, 0.4699], ["N", 0.6667, 0.6667, 0.4699], ["N", 0.8333, 1.0, 0.4699], ["N", 0.6667, 0.1667, 0.4699], ["N", 0.8333, 0.5, 0.4699], ["N", 0.0, 0.8333, 0.4699], ["N", 1.0, 0.3333, 0.4699], ["Ga", 0.1667, 0.6667, 0.4285], ["Ga", 0.3333, 1.0, 0.4285], ["Ga", 0.1667, 0.1667, 0.4285], ["Ga", 0.3333, 0.5, 0.4285], ["Ga", 0.5, 0.8333, 0.4285], ["Ga", 0.5, 0.3333, 0.4285], ["Ga", 0.6667, 0.6667, 0.4285], ["Ga", 0.8333, 1.0, 0.4285], ["Ga", 0.6667, 0.1667, 0.4285], ["Ga", 0.8333, 0.5, 0.4285], ["Ga", 0.0, 0.8333, 0.4285], ["Ga", 1.0, 0.3333, 0.4285], ["N", 0.0, 0.5, 0.415], ["N", 0.1667, 0.8333, 0.415], ["N", 0.0, 0.0, 0.415], ["N", 0.1667, 0.3333, 0.415], ["N", 0.3333, 0.6667, 0.415], ["N", 0.3333, 0.1667, 0.415], ["N", 0.5, 0.5, 0.415], ["N", 0.6667, 0.8333, 0.415], ["N", 0.5, 0.0, 0.415], ["N", 0.6667, 0.3333, 0.415], ["N", 0.8333, 0.6667, 0.415], ["N", 0.8333, 0.1667, 0.415], ["Ga", 0.0, 0.5, 0.3736], ["Ga", 0.1667, 0.8333, 0.3736], ["Ga", 0.0, 0.0, 0.3736], ["Ga", 0.1667, 0.3333, 0.3736], ["Ga", 0.3333, 0.6667, 0.3736], ["Ga", 0.3333, 0.1667, 0.3736], ["Ga", 0.5, 0.5, 0.3736], ["Ga", 0.6667, 0.8333, 0.3736], ["Ga", 0.5, 0.0, 0.3736], ["Ga", 0.6667, 0.3333, 0.3736], ["Ga", 0.8333, 0.6667, 0.3736], ["Ga", 0.8333, 0.1667, 0.3736], ["N", 0.1667, 0.6667, 0.3601], ["N", 0.3333, 1.0, 0.3601], ["N", 0.1667, 0.1667, 0.3601], ["N", 0.3333, 0.5, 0.3601], ["N", 0.5, 0.8333, 0.3601], ["N", 0.5, 0.3333, 0.3601], ["N", 0.6667, 0.6667, 0.3601], ["N", 0.8333, 1.0, 0.3601], ["N", 0.6667, 0.1667, 0.3601], ["N", 0.8333, 0.5, 0.3601], ["N", 0.0, 0.8333, 0.3601], ["N", 1.0, 0.3333, 0.3601], ["H", 0.3333, 1.0, 0.3385], ["H", 0.1667, 0.1667, 0.3385], ["H", 0.3333, 0.5, 0.3385], ["H", 0.5, 0.8333, 0.3385], ["H", 0.6667, 0.6667, 0.3385], ["H", 0.6667, 0.1667, 0.3385], ["H", 0.8333, 0.5, 0.3385], ["H", 0.0, 0.8333, 0.3385], ["H", 1.0, 0.3333, 0.3385], ["Ga", 0.9977, 0.493, 0.9997], ["Ga", 0.1625, 0.827, 0.9986], ["Ga", 0.9991, 0.9949, 0.0004], ["Ga", 0.1656, 0.3265, 0.0005], ["Ga", 0.3307, 0.6606, 0.0001], ["Ga", 0.3326, 0.1618, 0.9971], ["Ga", 0.4989, 0.4934, 0.9997], ["Ga", 0.665, 0.8258, 0.0019], ["Ga", 0.4928, 0.9938, 0.001], ["Ga", 0.6634, 0.3257, 0.9989], ["Ga", 0.8314, 0.6602, 0.0007], ["Ga", 0.8343, 0.1639, 0.0011], ["N", 0.1642, 0.6608, 0.0133], ["N", 0.3274, 0.9934, 0.0133], ["N", 0.1668, 0.1609, 0.0134], ["N", 0.3329, 0.4955, 0.0134], ["N", 0.4974, 0.8283, 0.0135], ["N", 0.4993, 0.3279, 0.0131], ["N", 0.6654, 0.6604, 0.0142], ["N", 0.8312, 0.9954, 0.014], ["N", 0.6633, 0.1603, 0.0132], ["N", 0.8303, 0.4923, 0.0131], ["N", 0.9978, 0.8274, 0.0136], ["N", 0.9997, 0.3294, 0.0142], ["Ga", 0.1663, 0.6662, 0.0544], ["Ga", 0.3319, 0.9995, 0.0543], ["Ga", 0.1674, 0.166, 0.0544], ["Ga", 0.3336, 0.4995, 0.0546], ["Ga", 0.4994, 0.8327, 0.0549], ["Ga", 0.4997, 0.3322, 0.0542], ["Ga", 0.6665, 0.6654, 0.0551], ["Ga", 0.8335, 0.9997, 0.055], ["Ga", 0.6663, 0.1663, 0.0546], ["Ga", 0.8329, 0.4986, 0.0545], ["Ga", 0.0002, 0.8327, 0.0546], ["Ga", 0.0004, 0.3333, 0.055], ["N", 0.0, 0.5, 0.0684], ["N", 0.1667, 0.8333, 0.0684], ["N", 0.0, 0.0, 0.0684], ["N", 0.1667, 0.3333, 0.0684], ["N", 0.3333, 0.6667, 0.0684], ["N", 0.3333, 0.1667, 0.0684], ["N", 0.5, 0.5, 0.0684], ["N", 0.6667, 0.8333, 0.0684], ["N", 0.5, 0.0, 0.0684], ["N", 0.6667, 0.3333, 0.0684], ["N", 0.8333, 0.6667, 0.0684], ["N", 0.8333, 0.1667, 0.0684], ["Ga", 0.0, 0.5, 0.1098], ["Ga", 0.1667, 0.8333, 0.1098], ["Ga", 0.0, 0.0, 0.1098], ["Ga", 0.1667, 0.3333, 0.1098], ["Ga", 0.3333, 0.6667, 0.1098], ["Ga", 0.3333, 0.1667, 0.1098], ["Ga", 0.5, 0.5, 0.1098], ["Ga", 0.6667, 0.8333, 0.1098], ["Ga", 0.5, 0.0, 0.1098], ["Ga", 0.6667, 0.3333, 0.1098], ["Ga", 0.8333, 0.6667, 0.1098], ["Ga", 0.8333, 0.1667, 0.1098], ["N", 0.1667, 0.6667, 0.1234], ["N", 0.3333, 1.0, 0.1234], ["N", 0.1667, 0.1667, 0.1234], ["N", 0.3333, 0.5, 0.1234], ["N", 0.5, 0.8333, 0.1234], ["N", 0.5, 0.3333, 0.1234], ["N", 0.6667, 0.6667, 0.1234], ["N", 0.8333, 1.0, 0.1234], ["N", 0.6667, 0.1667, 0.1234], ["N", 0.8333, 0.5, 0.1234], ["N", 0.0, 0.8333, 0.1234], ["N", 1.0, 0.3333, 0.1234], ["Ga", 0.1667, 0.6667, 0.1647], ["Ga", 0.3333, 1.0, 0.1647], ["Ga", 0.1667, 0.1667, 0.1647], ["Ga", 0.3333, 0.5, 0.1647], ["Ga", 0.5, 0.8333, 0.1647], ["Ga", 0.5, 0.3333, 0.1647], ["Ga", 0.6667, 0.6667, 0.1647], ["Ga", 0.8333, 1.0, 0.1647], ["Ga", 0.6667, 0.1667, 0.1647], ["Ga", 0.8333, 0.5, 0.1647], ["Ga", 0.0, 0.8333, 0.1647], ["Ga", 1.0, 0.3333, 0.1647], ["N", 0.0, 0.5, 0.1783], ["N", 0.1667, 0.8333, 0.1783], ["N", 0.0, 0.0, 0.1783], ["N", 0.1667, 0.3333, 0.1783], ["N", 0.3333, 0.6667, 0.1783], ["N", 0.3333, 0.1667, 0.1783], ["N", 0.5, 0.5, 0.1783], ["N", 0.6667, 0.8333, 0.1783], ["N", 0.5, 0.0, 0.1783], ["N", 0.6667, 0.3333, 0.1783], ["N", 0.8333, 0.6667, 0.1783], ["N", 0.8333, 0.1667, 0.1783], ["Ga", 0.0, 0.5, 0.2197], ["Ga", 0.1667, 0.8333, 0.2197], ["Ga", 0.0, 0.0, 0.2197], ["Ga", 0.1667, 0.3333, 0.2197], ["Ga", 0.3333, 0.6667, 0.2197], ["Ga", 0.3333, 0.1667, 0.2197], ["Ga", 0.5, 0.5, 0.2197], ["Ga", 0.6667, 0.8333, 0.2197], ["Ga", 0.5, 0.0, 0.2197], ["Ga", 0.6667, 0.3333, 0.2197], ["Ga", 0.8333, 0.6667, 0.2197], ["Ga", 0.8333, 0.1667, 0.2197], ["N", 0.1667, 0.6667, 0.2332], ["N", 0.3333, 1.0, 0.2332], ["N", 0.1667, 0.1667, 0.2332], ["N", 0.3333, 0.5, 0.2332], ["N", 0.5, 0.8333, 0.2332], ["N", 0.5, 0.3333, 0.2332], ["N", 0.6667, 0.6667, 0.2332], ["N", 0.8333, 1.0, 0.2332], ["N", 0.6667, 0.1667, 0.2332], ["N", 0.8333, 0.5, 0.2332], ["N", 0.0, 0.8333, 0.2332], ["N", 1.0, 0.3333, 0.2332], ["H", 0.3333, 1.0, 0.2548], ["H", 0.1667, 0.1667, 0.2548], ["H", 0.3333, 0.5, 0.2548], ["H", 0.5, 0.8333, 0.2548], ["H", 0.6667, 0.6667, 0.2548], ["H", 0.6667, 0.1667, 0.2548], ["H", 0.8333, 0.5, 0.2548], ["H", 0.0, 0.8333, 0.2548], ["H", 1.0, 0.3333, 0.2548], ["O", 0.5193, 0.8715, 0.6774], ["In", 0.6645, 0.0154, 0.7055], ["Zn", 0.613, 0.3336, 0.8641], ["In", 0.6955, 0.2466, 0.7613], ["O", 0.0953, 0.4905, 0.8582], ["O", 0.6682, 0.6508, 0.9136], ["O", 0.3563, 0.2802, 0.7986], ["O", 0.5241, 0.329, 0.9051], ["In", 0.881, 0.4744, 0.8203], ["In", 0.8603, 0.3802, 0.6917], ["O", 0.6713, 0.3525, 0.6324], ["O", 0.7642, 0.314, 0.8487], ["O", 0.6764, 0.684, 0.6815], ["O", 0.0013, 0.0096, 0.6318], ["Zn", 0.8543, 0.5473, 0.7526], ["In", 0.0247, 0.0786, 0.7111], ["O", 0.2166, 0.0908, 0.7313], ["O", 0.9877, 0.8868, 0.6833], ["O", 0.157, 0.3194, 0.962], ["Zn", 0.518, 0.4975, 0.709], ["O", 0.6981, 0.5631, 0.7336], ["O", 0.9225, 0.6404, 0.8517], ["Zn", 0.3565, 0.8653, 0.6538], ["O", 0.7403, 0.4805, 0.7885], ["Zn", 0.6755, 0.0115, 0.6461], ["O", 0.0561, 0.4122, 0.684], ["In", 0.6625, 0.4812, 0.9362], ["O", 0.0915, 0.9786, 0.8513], ["O", 0.6584, 0.8141, 0.9623], ["In", 0.3124, 0.8245, 0.9346], ["O", 0.8611, 0.8046, 0.8149], ["O", 0.3238, 0.9782, 0.904], ["In", 0.8917, 0.9553, 0.782], ["O", 0.0037, 0.3097, 0.9113], ["Zn", 0.8398, 0.8522, 0.6526], ["O", 0.8466, 0.0516, 0.6879], ["In", 0.3085, 0.6443, 0.882], ["O", 0.9596, 0.793, 0.9048], ["O", 0.3139, 0.9597, 0.8146], ["O", 0.8306, 0.6515, 0.9613], ["O", 0.8348, 0.1628, 0.9618], ["Zn", 0.9908, 0.6499, 0.9392], ["O", 0.8635, 0.567, 0.6814], ["O", 0.3418, 0.1613, 0.9595], ["Zn", 0.375, 0.5828, 0.7696], ["O", 0.1552, 0.1867, 0.6768], ["In", 0.386, 0.9787, 0.8585], ["Zn", 0.9029, 0.9531, 0.8466], ["O", 0.8639, 0.3863, 0.7371], ["O", 0.1704, 0.8401, 0.6357], ["O", 0.2332, 0.3091, 0.8533], ["In", 0.0219, 0.1516, 0.9354], ["O", 0.5002, 0.5176, 0.6333], ["O", 0.7197, 0.9634, 0.7998], ["O", 0.5109, 0.2493, 0.7505], ["O", 0.4824, 0.9831, 0.961], ["In", 0.8511, 0.7289, 0.7104], ["Zn", 0.4409, 0.1734, 0.8114], ["In", 0.7743, 0.6723, 0.8748], ["O", 0.8739, 0.3133, 0.793], ["O", 0.2324, 0.4621, 0.8005], ["O", 0.0092, 0.7188, 0.7392], ["O", 0.6721, 0.8403, 0.6326], ["In", 0.0582, 0.3464, 0.773], ["Zn", 0.9923, 0.6691, 0.649], ["O", 0.8425, 0.1703, 0.6328], ["Zn", 0.1163, 0.9149, 0.7523], ["In", 0.3331, 0.3078, 0.8912], ["In", 0.5782, 0.7929, 0.8234], ["In", 0.8416, 0.8218, 0.9368], ["In", 0.5005, 0.6827, 0.66], ["O", 0.3641, 0.5117, 0.6873], ["O", 0.666, 0.1966, 0.6882], ["O", 0.1074, 0.265, 0.7379], ["In", 0.6752, 0.5186, 0.6555], ["O", 0.9905, 0.481, 0.9604], ["O", 0.5835, 0.0392, 0.7428], ["O", 0.0989, 0.9741, 0.7898], ["O", 0.6131, 0.505, 0.8491], ["O", 0.2011, 0.5459, 0.7468], ["In", 0.473, 0.1483, 0.9316], ["O", 0.2471, 0.7659, 0.8572], ["O", 0.903, 0.9114, 0.7401], ["O", 0.4828, 0.8089, 0.9114], ["O", 0.4058, 0.7525, 0.7935], ["O", 0.9852, 0.9854, 0.9619], ["O", 0.664, 0.3145, 0.9588], ["In", 0.7572, 0.1447, 0.8233], ["In", 0.8305, 0.3145, 0.9316], ["In", 0.4025, 0.0834, 0.722], ["O", 0.1579, 0.1393, 0.9067], ["O", 0.2929, 0.8928, 0.7477], ["O", 0.5104, 0.0216, 0.6316], ["In", 0.5173, 0.192, 0.6572], ["O", 0.4264, 0.1852, 0.8539], ["O", 0.0106, 0.162, 0.7987], ["Zn", 0.0029, 0.5739, 0.8809], ["O", 0.5484, 0.61, 0.7983], ["Zn", 0.7153, 0.613, 0.8122], ["O", 0.3297, 0.6555, 0.9603], ["O", 0.5861, 0.1375, 0.7983], ["In", 0.0766, 0.823, 0.8208], ["O", 0.8182, 0.9854, 0.9168], ["O", 0.1492, 0.8022, 0.96], ["O", 0.8467, 0.4958, 0.9117], ["O", 0.5047, 0.3566, 0.6804], ["O", 0.6547, 0.1284, 0.9127], ["O", 0.3385, 0.1779, 0.6333], ["O", 0.348, 0.0161, 0.6804], ["Zn", 0.1967, 0.4378, 0.7117], ["Zn", 0.1307, 0.9617, 0.8943], ["Zn", 0.1661, 0.6911, 0.7424], ["O", 0.4079, 0.6323, 0.8463], ["In", 0.1672, 0.1471, 0.8201], ["O", 0.5116, 0.4996, 0.961], ["In", 0.4937, 0.6448, 0.9356], ["O", 0.3293, 0.6802, 0.6356], ["O", 0.0073, 0.521, 0.6316], ["O", 0.8386, 0.6875, 0.6313], ["In", 0.4008, 0.4556, 0.8261], ["Zn", 0.3319, 0.3491, 0.6584], ["O", 0.3278, 0.493, 0.9083], ["O", 0.1768, 0.3503, 0.6323], ["Zn", 0.0396, 0.3013, 0.8681], ["O", 0.8833, 0.1197, 0.8564], ["In", 0.6599, 0.9875, 0.9436], ["In", 0.1691, 0.0162, 0.6577], ["Zn", 0.5694, 0.4469, 0.764], ["In", 0.6985, 0.9883, 0.8828], ["Zn", 0.0068, 0.1859, 0.6515], ["In", 0.1597, 0.4767, 0.9379], ["O", 0.1578, 0.6388, 0.9124], ["O", 0.4142, 0.4573, 0.7469], ["O", 0.0637, 0.6419, 0.8019], ["O", 0.5729, 0.9741, 0.8492], ["In", 0.4385, 0.9417, 0.78], ["Zn", 0.2832, 0.2611, 0.7522], ["In", 0.2278, 0.6295, 0.8217], ["Zn", 0.1528, 0.4998, 0.6489], ["O", 0.7168, 0.8225, 0.8612]]}, "structure_after_r2scan": {"lattice_angstrom": [[9.567, 5.524, 0.0], [-9.567, 5.524, 0.0], [0.0, 0.0, 47.295]], "sites_fractional": [["Ga", 0.0016, 0.5046, 0.5933], ["Ga", 0.1697, 0.8383, 0.5947], ["Ga", 0.0025, 0.0059, 0.593], ["Ga", 0.1706, 0.3398, 0.5937], ["Ga", 0.3355, 0.6733, 0.5951], ["Ga", 0.3365, 0.1737, 0.5939], ["Ga", 0.5015, 0.5059, 0.5941], ["Ga", 0.6705, 0.8372, 0.5927], ["Ga", 0.5036, 0.0086, 0.5922], ["Ga", 0.671, 0.3406, 0.5933], ["Ga", 0.8365, 0.6729, 0.5919], ["Ga", 0.8388, 0.1734, 0.5939], ["N", 0.1711, 0.6737, 0.5804], ["N", 0.3342, 0.0049, 0.5803], ["N", 0.1702, 0.1728, 0.58], ["N", 0.3365, 0.5082, 0.5804], ["N", 0.502, 0.8384, 0.5805], ["N", 0.5022, 0.3394, 0.58], ["N", 0.6682, 0.6702, 0.5794], ["N", 0.8356, 0.0044, 0.5794], ["N", 0.6718, 0.1739, 0.5797], ["N", 0.8364, 0.5058, 0.5793], ["N", 0.0054, 0.8395, 0.5799], ["N", 0.0037, 0.3389, 0.5798], ["Ga", 0.1677, 0.6679, 0.539], ["Ga", 0.3328, 0.0004, 0.5388], ["Ga", 0.1673, 0.1677, 0.5387], ["Ga", 0.3338, 0.5013, 0.539], ["Ga", 0.4998, 0.8333, 0.5388], ["Ga", 0.5002, 0.3342, 0.5388], ["Ga", 0.6665, 0.6667, 0.5383], ["Ga", 0.8337, 0.0007, 0.5384], ["Ga", 0.668, 0.168, 0.5385], ["Ga", 0.8337, 0.5004, 0.5384], ["Ga", 0.0013, 0.8344, 0.5386], ["Ga", 0.0005, 0.3339, 0.5387], ["N", 0.0, 0.5, 0.5248], ["N", 0.1667, 0.8333, 0.5248], ["N", 0.0, 0.0, 0.5248], ["N", 0.1667, 0.3333, 0.5248], ["N", 0.3333, 0.6667, 0.5248], ["N", 0.3333, 0.1667, 0.5248], ["N", 0.5, 0.5, 0.5248], ["N", 0.6667, 0.8333, 0.5248], ["N", 0.5, 0.0, 0.5248], ["N", 0.6667, 0.3333, 0.5248], ["N", 0.8333, 0.6667, 0.5248], ["N", 0.8333, 0.1667, 0.5248], ["Ga", 0.0, 0.5, 0.4834], ["Ga", 0.1667, 0.8333, 0.4834], ["Ga", 0.0, 0.0, 0.4834], ["Ga", 0.1667, 0.3333, 0.4834], ["Ga", 0.3333, 0.6667, 0.4834], ["Ga", 0.3333, 0.1667, 0.4834], ["Ga", 0.5, 0.5, 0.4834], ["Ga", 0.6667, 0.8333, 0.4834], ["Ga", 0.5, 0.0, 0.4834], ["Ga", 0.6667, 0.3333, 0.4834], ["Ga", 0.8333, 0.6667, 0.4834], ["Ga", 0.8333, 0.1667, 0.4834], ["N", 0.1667, 0.6667, 0.4699], ["N", 0.3333, 1.0, 0.4699], ["N", 0.1667, 0.1667, 0.4699], ["N", 0.3333, 0.5, 0.4699], ["N", 0.5, 0.8333, 0.4699], ["N", 0.5, 0.3333, 0.4699], ["N", 0.6667, 0.6667, 0.4699], ["N", 0.8333, 1.0, 0.4699], ["N", 0.6667, 0.1667, 0.4699], ["N", 0.8333, 0.5, 0.4699], ["N", 0.0, 0.8333, 0.4699], ["N", 1.0, 0.3333, 0.4699], ["Ga", 0.1667, 0.6667, 0.4285], ["Ga", 0.3333, 1.0, 0.4285], ["Ga", 0.1667, 0.1667, 0.4285], ["Ga", 0.3333, 0.5, 0.4285], ["Ga", 0.5, 0.8333, 0.4285], ["Ga", 0.5, 0.3333, 0.4285], ["Ga", 0.6667, 0.6667, 0.4285], ["Ga", 0.8333, 1.0, 0.4285], ["Ga", 0.6667, 0.1667, 0.4285], ["Ga", 0.8333, 0.5, 0.4285], ["Ga", 0.0, 0.8333, 0.4285], ["Ga", 1.0, 0.3333, 0.4285], ["N", 0.0, 0.5, 0.415], ["N", 0.1667, 0.8333, 0.415], ["N", 0.0, 0.0, 0.415], ["N", 0.1667, 0.3333, 0.415], ["N", 0.3333, 0.6667, 0.415], ["N", 0.3333, 0.1667, 0.415], ["N", 0.5, 0.5, 0.415], ["N", 0.6667, 0.8333, 0.415], ["N", 0.5, 0.0, 0.415], ["N", 0.6667, 0.3333, 0.415], ["N", 0.8333, 0.6667, 0.415], ["N", 0.8333, 0.1667, 0.415], ["Ga", 0.0, 0.5, 0.3736], ["Ga", 0.1667, 0.8333, 0.3736], ["Ga", 0.0, 0.0, 0.3736], ["Ga", 0.1667, 0.3333, 0.3736], ["Ga", 0.3333, 0.6667, 0.3736], ["Ga", 0.3333, 0.1667, 0.3736], ["Ga", 0.5, 0.5, 0.3736], ["Ga", 0.6667, 0.8333, 0.3736], ["Ga", 0.5, 0.0, 0.3736], ["Ga", 0.6667, 0.3333, 0.3736], ["Ga", 0.8333, 0.6667, 0.3736], ["Ga", 0.8333, 0.1667, 0.3736], ["N", 0.1667, 0.6667, 0.3601], ["N", 0.3333, 1.0, 0.3601], ["N", 0.1667, 0.1667, 0.3601], ["N", 0.3333, 0.5, 0.3601], ["N", 0.5, 0.8333, 0.3601], ["N", 0.5, 0.3333, 0.3601], ["N", 0.6667, 0.6667, 0.3601], ["N", 0.8333, 1.0, 0.3601], ["N", 0.6667, 0.1667, 0.3601], ["N", 0.8333, 0.5, 0.3601], ["N", 0.0, 0.8333, 0.3601], ["N", 1.0, 0.3333, 0.3601], ["H", 0.3333, 1.0, 0.3385], ["H", 0.1667, 0.1667, 0.3385], ["H", 0.3333, 0.5, 0.3385], ["H", 0.5, 0.8333, 0.3385], ["H", 0.6667, 0.6667, 0.3385], ["H", 0.6667, 0.1667, 0.3385], ["H", 0.8333, 0.5, 0.3385], ["H", 0.0, 0.8333, 0.3385], ["H", 1.0, 0.3333, 0.3385], ["Ga", 0.997, 0.4932, 0.9993], ["Ga", 0.1612, 0.8265, 0.9985], ["Ga", 0.9988, 0.995, 0.0004], ["Ga", 0.1654, 0.3265, 0.0002], ["Ga", 0.3298, 0.6604, 0.0003], ["Ga", 0.3318, 0.1611, 0.997], ["Ga", 0.4982, 0.4927, 0.0], ["Ga", 0.6647, 0.8261, 0.0022], ["Ga", 0.4921, 0.9936, 0.001], ["Ga", 0.663, 0.3254, 0.9989], ["Ga", 0.8307, 0.6599, 0.0008], ["Ga", 0.8343, 0.1643, 0.0008], ["N", 0.1634, 0.6606, 0.0131], ["N", 0.3267, 0.9929, 0.0131], ["N", 0.1666, 0.1612, 0.0131], ["N", 0.3323, 0.4953, 0.0132], ["N", 0.4968, 0.8282, 0.0135], ["N", 0.4988, 0.3268, 0.013], ["N", 0.6649, 0.6603, 0.0142], ["N", 0.8311, 0.9959, 0.0139], ["N", 0.6632, 0.1602, 0.0129], ["N", 0.83, 0.492, 0.0129], ["N", 0.9971, 0.8273, 0.0134], ["N", 0.9996, 0.3298, 0.0139], ["Ga", 0.1661, 0.6662, 0.0545], ["Ga", 0.3318, 0.9994, 0.0544], ["Ga", 0.1675, 0.1661, 0.0544], ["Ga", 0.3333, 0.4994, 0.0547], ["Ga", 0.4993, 0.8328, 0.055], ["Ga", 0.4996, 0.332, 0.0543], ["Ga", 0.6665, 0.6654, 0.0552], ["Ga", 0.8336, 0.9999, 0.0551], ["Ga", 0.6662, 0.1663, 0.0547], ["Ga", 0.8329, 0.4986, 0.0546], ["Ga", 0.0001, 0.8328, 0.0547], ["Ga", 0.0004, 0.3335, 0.0549], ["N", 0.0, 0.5, 0.0684], ["N", 0.1667, 0.8333, 0.0684], ["N", 0.0, 0.0, 0.0684], ["N", 0.1667, 0.3333, 0.0684], ["N", 0.3333, 0.6667, 0.0684], ["N", 0.3333, 0.1667, 0.0684], ["N", 0.5, 0.5, 0.0684], ["N", 0.6667, 0.8333, 0.0684], ["N", 0.5, 0.0, 0.0684], ["N", 0.6667, 0.3333, 0.0684], ["N", 0.8333, 0.6667, 0.0684], ["N", 0.8333, 0.1667, 0.0684], ["Ga", 0.0, 0.5, 0.1098], ["Ga", 0.1667, 0.8333, 0.1098], ["Ga", 0.0, 0.0, 0.1098], ["Ga", 0.1667, 0.3333, 0.1098], ["Ga", 0.3333, 0.6667, 0.1098], ["Ga", 0.3333, 0.1667, 0.1098], ["Ga", 0.5, 0.5, 0.1098], ["Ga", 0.6667, 0.8333, 0.1098], ["Ga", 0.5, 0.0, 0.1098], ["Ga", 0.6667, 0.3333, 0.1098], ["Ga", 0.8333, 0.6667, 0.1098], ["Ga", 0.8333, 0.1667, 0.1098], ["N", 0.1667, 0.6667, 0.1234], ["N", 0.3333, 1.0, 0.1234], ["N", 0.1667, 0.1667, 0.1234], ["N", 0.3333, 0.5, 0.1234], ["N", 0.5, 0.8333, 0.1234], ["N", 0.5, 0.3333, 0.1234], ["N", 0.6667, 0.6667, 0.1234], ["N", 0.8333, 1.0, 0.1234], ["N", 0.6667, 0.1667, 0.1234], ["N", 0.8333, 0.5, 0.1234], ["N", 0.0, 0.8333, 0.1234], ["N", 1.0, 0.3333, 0.1234], ["Ga", 0.1667, 0.6667, 0.1647], ["Ga", 0.3333, 1.0, 0.1647], ["Ga", 0.1667, 0.1667, 0.1647], ["Ga", 0.3333, 0.5, 0.1647], ["Ga", 0.5, 0.8333, 0.1647], ["Ga", 0.5, 0.3333, 0.1647], ["Ga", 0.6667, 0.6667, 0.1647], ["Ga", 0.8333, 1.0, 0.1647], ["Ga", 0.6667, 0.1667, 0.1647], ["Ga", 0.8333, 0.5, 0.1647], ["Ga", 0.0, 0.8333, 0.1647], ["Ga", 1.0, 0.3333, 0.1647], ["N", 0.0, 0.5, 0.1783], ["N", 0.1667, 0.8333, 0.1783], ["N", 0.0, 0.0, 0.1783], ["N", 0.1667, 0.3333, 0.1783], ["N", 0.3333, 0.6667, 0.1783], ["N", 0.3333, 0.1667, 0.1783], ["N", 0.5, 0.5, 0.1783], ["N", 0.6667, 0.8333, 0.1783], ["N", 0.5, 0.0, 0.1783], ["N", 0.6667, 0.3333, 0.1783], ["N", 0.8333, 0.6667, 0.1783], ["N", 0.8333, 0.1667, 0.1783], ["Ga", 0.0, 0.5, 0.2197], ["Ga", 0.1667, 0.8333, 0.2197], ["Ga", 0.0, 0.0, 0.2197], ["Ga", 0.1667, 0.3333, 0.2197], ["Ga", 0.3333, 0.6667, 0.2197], ["Ga", 0.3333, 0.1667, 0.2197], ["Ga", 0.5, 0.5, 0.2197], ["Ga", 0.6667, 0.8333, 0.2197], ["Ga", 0.5, 0.0, 0.2197], ["Ga", 0.6667, 0.3333, 0.2197], ["Ga", 0.8333, 0.6667, 0.2197], ["Ga", 0.8333, 0.1667, 0.2197], ["N", 0.1667, 0.6667, 0.2332], ["N", 0.3333, 1.0, 0.2332], ["N", 0.1667, 0.1667, 0.2332], ["N", 0.3333, 0.5, 0.2332], ["N", 0.5, 0.8333, 0.2332], ["N", 0.5, 0.3333, 0.2332], ["N", 0.6667, 0.6667, 0.2332], ["N", 0.8333, 1.0, 0.2332], ["N", 0.6667, 0.1667, 0.2332], ["N", 0.8333, 0.5, 0.2332], ["N", 0.0, 0.8333, 0.2332], ["N", 1.0, 0.3333, 0.2332], ["H", 0.3333, 1.0, 0.2548], ["H", 0.1667, 0.1667, 0.2548], ["H", 0.3333, 0.5, 0.2548], ["H", 0.5, 0.8333, 0.2548], ["H", 0.6667, 0.6667, 0.2548], ["H", 0.6667, 0.1667, 0.2548], ["H", 0.8333, 0.5, 0.2548], ["H", 0.0, 0.8333, 0.2548], ["H", 1.0, 0.3333, 0.2548], ["O", 0.5327, 0.8793, 0.6774], ["In", 0.6752, 0.0287, 0.7054], ["Zn", 0.6047, 0.3232, 0.8642], ["In", 0.6911, 0.2541, 0.7626], ["O", 0.0612, 0.4739, 0.8524], ["O", 0.6653, 0.6489, 0.9142], ["O", 0.3465, 0.2694, 0.7992], ["O", 0.5196, 0.3252, 0.9051], ["In", 0.8889, 0.465, 0.8225], ["In", 0.8685, 0.3859, 0.693], ["O", 0.6713, 0.3527, 0.632], ["O", 0.7496, 0.299, 0.8482], ["O", 0.6857, 0.6898, 0.6808], ["O", 0.0038, 0.0091, 0.632], ["Zn", 0.8571, 0.5506, 0.7542], ["In", 0.0338, 0.0821, 0.712], ["O", 0.2208, 0.0893, 0.7321], ["O", 0.9914, 0.8914, 0.6839], ["O", 0.1565, 0.3201, 0.9614], ["Zn", 0.5196, 0.4928, 0.7097], ["O", 0.7015, 0.5674, 0.7345], ["O", 0.9197, 0.6397, 0.8514], ["Zn", 0.3596, 0.8666, 0.654], ["O", 0.7446, 0.4761, 0.7898], ["Zn", 0.6746, 0.0092, 0.6455], ["O", 0.0681, 0.43, 0.6858], ["In", 0.6596, 0.4785, 0.9364], ["O", 0.088, 0.9719, 0.8516], ["O", 0.6579, 0.8147, 0.9624], ["In", 0.3101, 0.8235, 0.9352], ["O", 0.856, 0.7997, 0.8146], ["O", 0.3221, 0.9739, 0.9038], ["In", 0.8881, 0.9495, 0.7817], ["O", 0.0032, 0.3107, 0.9103], ["Zn", 0.8432, 0.8487, 0.652], ["O", 0.8662, 0.081, 0.6902], ["In", 0.3307, 0.6591, 0.883], ["O", 0.9587, 0.7905, 0.9053], ["O", 0.3096, 0.9467, 0.8144], ["O", 0.8277, 0.65, 0.9613], ["O", 0.8358, 0.1646, 0.9613], ["Zn", 0.9867, 0.6501, 0.9388], ["O", 0.8678, 0.5699, 0.6818], ["O", 0.3388, 0.1566, 0.9592], ["Zn", 0.3675, 0.5762, 0.7694], ["O", 0.1622, 0.1891, 0.6772], ["In", 0.38, 0.9712, 0.8582], ["Zn", 0.8981, 0.9436, 0.8472], ["O", 0.8624, 0.3873, 0.7382], ["O", 0.1728, 0.841, 0.6358], ["O", 0.2278, 0.3064, 0.8542], ["In", 0.0186, 0.1512, 0.9354], ["O", 0.5024, 0.518, 0.6334], ["O", 0.7105, 0.9541, 0.7986], ["O", 0.507, 0.2562, 0.751], ["O", 0.4816, 0.9819, 0.9608], ["In", 0.8548, 0.7306, 0.7105], ["Zn", 0.431, 0.1614, 0.8111], ["In", 0.7721, 0.6641, 0.8762], ["O", 0.8695, 0.3051, 0.7932], ["O", 0.2303, 0.4549, 0.8007], ["O", 0.0099, 0.7208, 0.7398], ["O", 0.6745, 0.8391, 0.6322], ["In", 0.0545, 0.3407, 0.7731], ["Zn", 0.9968, 0.668, 0.6491], ["O", 0.8431, 0.1662, 0.6327], ["Zn", 0.1217, 0.9151, 0.7532], ["In", 0.3287, 0.3072, 0.8922], ["In", 0.5788, 0.7823, 0.823], ["In", 0.8399, 0.8212, 0.9372], ["In", 0.5059, 0.685, 0.6604], ["O", 0.3714, 0.5147, 0.6877], ["O", 0.6727, 0.205, 0.6881], ["O", 0.1152, 0.2652, 0.7391], ["In", 0.6791, 0.5192, 0.6556], ["O", 0.99, 0.482, 0.9596], ["O", 0.5829, 0.0468, 0.7421], ["O", 0.0961, 0.9712, 0.7903], ["O", 0.6077, 0.4974, 0.8505], ["O", 0.1947, 0.5405, 0.7477], ["In", 0.4724, 0.1459, 0.9317], ["O", 0.2429, 0.7543, 0.8578], ["O", 0.901, 0.9118, 0.7398], ["O", 0.488, 0.8117, 0.9118], ["O", 0.4065, 0.744, 0.7933], ["O", 0.9842, 0.9855, 0.9618], ["O", 0.663, 0.3128, 0.9584], ["In", 0.7503, 0.1352, 0.8227], ["In", 0.8301, 0.3161, 0.931], ["In", 0.4063, 0.0829, 0.7228], ["O", 0.1523, 0.1368, 0.9064], ["O", 0.2944, 0.8889, 0.7483], ["O", 0.5108, 0.0221, 0.6315], ["In", 0.5204, 0.1932, 0.6574], ["O", 0.4177, 0.176, 0.8534], ["O", 0.0021, 0.1546, 0.7992], ["Zn", 0.0153, 0.5844, 0.8801], ["O", 0.5504, 0.596, 0.7989], ["Zn", 0.7183, 0.6029, 0.815], ["O", 0.328, 0.6555, 0.9601], ["O", 0.58, 0.1314, 0.7982], ["In", 0.0721, 0.8174, 0.8204], ["O", 0.8171, 0.9839, 0.9166], ["O", 0.1459, 0.8004, 0.9598], ["O", 0.8451, 0.4972, 0.9109], ["O", 0.5099, 0.3587, 0.6805], ["O", 0.6543, 0.1283, 0.9124], ["O", 0.341, 0.1781, 0.6333], ["O", 0.3527, 0.0177, 0.6809], ["Zn", 0.2044, 0.4377, 0.7125], ["Zn", 0.1295, 0.9601, 0.8947], ["Zn", 0.162, 0.687, 0.7445], ["O", 0.404, 0.625, 0.8459], ["In", 0.158, 0.1425, 0.8212], ["O", 0.5086, 0.4957, 0.9613], ["In", 0.4937, 0.6443, 0.937], ["O", 0.3346, 0.683, 0.6359], ["O", 0.0101, 0.519, 0.6316], ["O", 0.8422, 0.6853, 0.631], ["In", 0.3969, 0.4466, 0.8266], ["Zn", 0.335, 0.3508, 0.6584], ["O", 0.3305, 0.4958, 0.9083], ["O", 0.1764, 0.3494, 0.6327], ["Zn", 0.0313, 0.2979, 0.8673], ["O", 0.8776, 0.1115, 0.8559], ["In", 0.6608, 0.989, 0.9437], ["In", 0.1725, 0.0172, 0.6579], ["Zn", 0.5751, 0.4638, 0.7658], ["In", 0.6962, 0.9844, 0.8826], ["Zn", 0.0071, 0.1839, 0.6525], ["In", 0.1587, 0.4766, 0.9373], ["O", 0.1635, 0.6382, 0.911], ["O", 0.4146, 0.4591, 0.7469], ["O", 0.0629, 0.6384, 0.8015], ["O", 0.5652, 0.9615, 0.8493], ["In", 0.4425, 0.9351, 0.7798], ["Zn", 0.2935, 0.2591, 0.7543], ["In", 0.2255, 0.6228, 0.8215], ["Zn", 0.1577, 0.5022, 0.6495], ["O", 0.7121, 0.8136, 0.8617]]}, "definitions": "The barrier for holes is the channel's valence edge less the insulator's, and that for electrons is the insulator's conduction edge less the channel's. By our own rule, the glass's valence edge passes over one filled level for every 20 anions, which in oxides usually puts it 0.2 to 0.7 eV under the highest, and with nitrogen can put it further. Its conduction edge passes over up to as many empty levels that are spread over fewer than ten atoms.", "run_times": ["r²SCAN and HSE06 on the channel's crystal (4 atoms): 11 s on 16 vCPUs (Intel Xeon).", "melt, quench and vibrations of the glass with PET-MAD, 6 runs (122 atoms): 1,154 to 4,194 s each on 4 vCPUs (AMD EPYC, Intel Xeon).", "r²SCAN relaxation of the glass in the DFT code, 6 runs (122 atoms): 116 to 1,095 s each on 16 vCPUs (AMD EPYC, Intel Xeon).", "levels of the glass in the DFT code, once with HSE06 and twice with dielectric-dependent PBE0, 6 runs (122 atoms): 378 to 1,961 s each on 16 vCPUs (AMD EPYC, Intel Xeon).", "melt and quench of the insulator on the channel with PET-MAD, 10 runs (308 atoms): 1,093 to 2,309 s each on 16 vCPUs (AMD EPYC, Intel Xeon).", "r²SCAN relaxation of the stack in the DFT code, 10 runs (398 atoms): 388 to 979 s each on 16 vCPUs (AMD EPYC, Intel Xeon)."]}